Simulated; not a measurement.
{"formula": "Ca2RuP4", "space_group": "Pbca", "property": "refractive index and optical absorption", "method": {"name": "r²SCAN by independent particles, moved to HSE06's gap, without excitons, local fields, phonons or spin–orbit coupling", "program": "dft"}, "notes": ["The onsets share the error of HSE06's gap. In our tests on 13 compounds of Ru, Rh or Os without moments, to which it gave under 2.3 eV, HSE06's gap was always wider than the measured one, by 0.35 eV on average.", "Coordinates of k are in the reciprocal axes of the conventional cell."], "caution": "Some of these results are doubtful; see the notes after them.", "values": {"refractive_index_at_long_wavelengths": 3.58, "electronic_permittivity": 12.8, "refractive_index_at_589_nm": 3.75, "refractive_index_at_589_nm_by_polarisation": {"along a": 3.56, "along b": 4.16, "along c": 3.52}, "birefringence_at_long_wavelengths": 0.343, "birefringence_at_589_nm": 0.636, "abbe_number": null, "onset_of_direct_absorption_at_1_per_μm_eV": 1.21, "onset_above_band_gap_eV": 0.21, "onset_of_direct_absorption_at_10_per_μm_eV": 1.59, "direct_absorption_at_589_nm_per_μm": 29, "efficiency_of_an_ideal_solar_cell_0.5_μm_thick_by_direct_absorption_percent": 27.1}, "structure": {"cell": {"a": 5.973, "b": 5.978, "c": 15.155}, "sites": [["Ca", "8c", 0.0044, 0.2192, 0.3368], ["Ru", "4a", 0, 0, 0], ["P", "8c", 0.0041, 0.2208, 0.1434], ["P", "8c", 0.1338, 0.1322, 0.5197]], "relaxed_in": "r²SCAN", "starting_structure": "a calculated one from the Alexandria database"}, "ground_state": {"method": "r²SCAN", "program": "dft", "energy_above_hull_meV_per_atom": 67, "magnetic_order": "none"}, "notes_on_the_results": {"notes": ["The shift to HSE06's gap, of 0.53 eV, is probably set by d or f levels. It would then be false for the other transitions, and this spectrum far from the real one.", "Every transition is moved up by 0.53 eV, which makes the least direct gap 1.04 eV, as in HSE06. The band gap in HSE06 is 1.00 eV, and without phonons nothing is absorbed between the two.", "The transition across r²SCAN's least direct gap, at a point near k = (0, 0.25, 0), is weak: its Kane energy 2|p|²/m is 0.11 eV, as a mean over polarisations (0.33 along a, 0.00 along b and 0.00 along c). The first transition at that point whose mean Kane energy is 1 eV or more lies 2.07 eV higher.", "Some polarisation reaches 1 per μm at 1.05 eV, and at 1.28 eV all of them do, a spread of 0.23 eV. By axis, it is first reached at 1.05 eV along a, 1.28 eV along b and 1.27 eV along c.", "Up to 8 eV, the mean ε₂, smoothed by 0.1 eV, has peaks of 10 at 2.1 eV and 14 at 3.7 eV.", "Light of 589 nm lies above the direct gap, so the index there is the real part of a complex one, which we haven't tested and which can change fast with the wavelength. The mean index doesn't rise from 656 nm to 486, where it is 4.11 and 3.51, so it has no Abbe number.", "Sunlight (AM1.5G) offers 48.4 mA/cm² above the band gap of 1.00 eV, of which a film 500 nm thick on a mirror, with no reflection at its front, absorbs 41.8. With only the radiative loss of a perfect absorber with that gap, a film's efficiency would be 27.1%. That is as uncertain as the absorption near the edge.", "The shift exceeds the gap that it corrects, so the strength of the absorption near the edge is uncertain.", "The remaining notes are on the crystal's structure and ground state.", "In r²SCAN, a gap as narrow as this crystal's is often half the real one, or less."], "on_the_method": {"known_error": "In our test on pyrite, in which so large a shift was set by d levels, this method put the edge of absorption over 1 eV too high."}}, "run_times": {"this_property": ["HSE06 single point with band energies (28 atoms, 36 k-points, bands at 5 k-points): 34 s on 32 vCPUs (AMD EPYC).", "r²SCAN single point with independent-particle optics (28 atoms, 60 k-points, 30-point k-mesh for the optics, 277 bands, k·p interpolation between the k-points): 57 s on 16 vCPUs (AMD EPYC).", "r²SCAN single point with independent-particle optics (28 atoms, 60 k-points, 1 k-point for the optics, 99 empty bands): 23 s on 16 vCPUs (AMD EPYC).", "Together these used 39 vCPU-minutes."]}}